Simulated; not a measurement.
{"formula": "Li2SnS3", "space_group": "C2/c", "property": "surface energy and band edges", "of": {"face": "(1 3 -3)", "termination": "Li2SnS3, with Li2SnS3 at 2.63 Å beneath it as cut"}, "method": {"name": "r²SCAN on a slab, with HSE06 for the band edges that are marked so", "program": "dft", "known_error": "In our tests on ten faces, ionisation energies were on average 0.4 eV off in HSE06 and 0.8 in r²SCAN, and up to 1.1 and 1.7 too low (MgO), and seven faces' affinities 0.3 and 0.4 eV off on average, and up to 0.9 and 1.2; the surface energy is untested."}, "notes": ["The cut breaks 9.6 Li–S (2.56 to 2.74 Å) and 4.8 Sn–S (2.55 to 2.56 Å) bonds per nm², for the two new faces together.", "The slab is bare and stoichiometric. A learned potential (PET-OMat) chose its cut and starting positions, from which r²SCAN relaxed it, with its middle held. A reconstruction may have been missed.", "The values leave out spin–orbit coupling.", "The remaining notes are on the crystal's structure and ground state.", "The crystal lies 8 meV per atom above another structure of this formula, one built by analogy with a form of Li₂SnSe₃, in space group Cc.", "A real form can lie above another if it is made at high pressure or temperature. DFT can also misrank two forms, as r²SCAN puts rutile above anatase, and hcp Co above bcc.", "The gap in r²SCAN is typically 20 to 30% too narrow, by our tests."], "structure": {"cell": {"a": 6.42, "b": 11.128, "c": 12.447, "beta": 99.88}, "sites": [["Li", "4c", 0.25, 0.25, 0], ["Li", "4e", 0, 0.5827, 0.25], ["Li", "8f", 0.2432, 0.0852, 0.5], ["Sn", "4e", 0, 0.2501, 0.25], ["Sn", "4e", 0, 0.9165, 0.25], ["S", "8f", 0.1119, 0.0828, 0.1306], ["S", "8f", 0.1346, 0.4079, 0.1287], ["S", "8f", 0.1351, 0.2424, 0.6305]], "relaxed_in": "r²SCAN", "starting_structure": "a measured one from the Crystallography Open Database", "slab": {"atoms": 144, "thickness_A": 15.8, "surface_cell": {"a": 11.12, "b": 15.41, "gamma": 103.9}}}, "values": {"surface_energy_J_per_m2": 0.35, "ionisation_energy_eV": 6.08, "electron_affinity_eV": 4.27, "ionisation_energy_hse06_eV": 6.42, "electron_affinity_hse06_eV": 4.1, "gap_at_face_eV": 1.81, "tensile_surface_stress_averaged_over_directions_N_per_m": 0.8, "outer_atoms_move_out_from_slab_middle_A": {"S": {"least": -0.09, "greatest": 0.53}, "Li": {"least": -0.16, "greatest": -0.06}, "Sn": -0.19}}, "ground_state": {"method": "r²SCAN", "program": "dft", "energy_above_hull_meV_per_atom": 8, "magnetic_order": "none"}, "run_times": {"this_property": ["The learned potential PET-OMat, first guess at the structure, which DFT may not use (24 atoms): 9 s on 4 vCPUs (Intel Xeon).", "The learned potential PET-OMat, screening and relaxations of candidate slabs, 4 runs: from 80 s (at most 128 atoms, 1 face) to 6.3 min (at most 128 atoms, 16 faces) on 16 vCPUs, summing to 15 min.", "r²SCAN relaxation in a fixed cell, 6 runs (cell with vacuum): from 26 s (48 atoms, 6 k-points, 5 steps) to 1.8 min (144 atoms, 4 k-points, 8 steps) on 16 vCPUs, summing to 6.2 min.", "r²SCAN single point, 10 runs: from 12 s (48 atoms, 16 k-points) to 54 s (144 atoms, 4 k-points, cell with vacuum) on 16 vCPUs, summing to 4.8 min.", "r²SCAN single point, 2 runs (24 atoms, 40 k-points): 19 to 20 s each on 4 vCPUs (AMD EPYC).", "r²SCAN single point with band energies, 3 runs (cell with vacuum): from 72 s (96 atoms, 8 k-points, bands at 17 k-points) to 2.5 min (144 atoms, 4 k-points, bands at 14 k-points) on 16 vCPUs (AMD EPYC), summing to 6.1 min.", "r²SCAN single point with band energies, 2 runs (24 atoms, 24 k-points, bands at 1 k-point): 13 to 14 s each on 4 vCPUs (AMD EPYC).", "HSE06 single point with band energies (24 atoms, 24 k-points, bands at 6 k-points): 32 s on 16 vCPUs (AMD EPYC).", "HSE06 single point, 3 runs (cell with vacuum): from 46 s (48 atoms, 4 k-points) to 2.2 min (96 atoms, 2 k-points) on 16 vCPUs (AMD EPYC), summing to 5.0 min.", "Together these used 10 vCPU-hours.", "These runs were for 3 cuts of its faces together."]}}